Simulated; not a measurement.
{"formula": "MnB", "space_group": "Pnma", "property": "relaxed structure and ground state", "method": {"name": "LDA", "program": "dft", "in_general": "The crystal is relaxed with density functional theory in a plane-wave PAW code, using LDA, the local density approximation, with spin. DFT starts from a learned potential's guess (PET-MAD or PET-OMat) where that lies near the starting structure, and from the starting structure too where the guess goes far. A few collinear magnetic orders are tried wherever a moment survives, and the relaxation keeps the starting symmetry unless such an order lowers it. All this is at 0 K, for perfectly ordered crystals, without zero-point energy, spin–orbit coupling, a Hubbard U or long-range dispersion forces.", "caveats": ["Its PAW files were made for PBE, and in tests two programs' LDA formation energies typically differed by 0.01 eV per atom, and by 0.02 in oxides."]}, "values": {"volume_Å3_per_atom": 7.8, "density_g_per_cm3": 7.0, "formation_energy_eV_per_atom": -0.475, "band_gap_eV": 0.0, "magnetic_order": "ferromagnetic", "net_spin_moment_μB_per_formula_unit": 1.49, "largest_atomic_spin_moment_μB": 1.43}, "structure": {"cell": {"a": 5.293, "b": 2.935, "c": 4.017}, "sites": [["Mn", "4c", 0.1774, 0.25, 0.1229], ["B", "4c", 0.0349, 0.25, 0.6169]], "relaxed_in": "LDA", "starting_structure": "a measured one from the Crystallography Open Database", "before_relaxation": {"space_group": "Pnma", "cell": {"a": 5.563, "b": 2.977, "c": 4.147}, "sites": [["Mn", "4c", 0.1759, 0.25, 0.1208], ["B", "4c", 0.0341, 0.25, 0.6128]]}}, "measured": ["Measured at 300 K: a = 5.563 Å, b = 2.977 Å and c = 4.147 Å (Bocarsly et al., Chemistry of Materials, 2019; COD 4003013). The relaxed volume is 9.1% smaller. In the measured cell, the relaxed fractional coordinates put every atom within 0.02 Å of its measured place."], "notes_on_the_results": {"notes": ["Relaxed MnB: space group Pnma, 8 atoms in the primitive cell, 7.80 Å³ per atom, 7.00 g/cm³", "Neighbours: Mn has 7 B (6 at 2.12 and 1 at 2.17 Å) and 10 Mn at 2.58 to 2.93 Å. B has 2 B at 1.78 Å (111° apart) and 7 Mn (6 at 2.12 and 1 at 2.17 Å).", "Formation energy: −0.475 eV per atom, from α-Mn (space group I-43m) and α-rhombohedral B (space group R-3m).", "Magnetism: ferromagnetic, with a net moment of 1.49 μB per formula unit (μ₀M = 1.114 T). The moments within atomic spheres, whose radii are about 0.4 of each atom's shortest bond and so grow with it, are Mn 1.43, B −0.04 μB.", "This is the lowest state found from 19 collinear starts. On the structure relaxed from parallel spins, rougher runs with fewer k-points give the states these energies in meV per Mn, by the share of Mn–Mn pairs that are opposed: parallel, 0; none at 2.58 Å, half at 2.60 Å and half at 2.84 Å, +31; 1/4 at 2.58 Å, half at 2.60 Å and 1/4 at 2.84 Å (0.9 to 1.4 μB on Mn), +44; half at 2.58 Å, half at 2.60 Å and none at 2.84 Å (1.0 μB on Mn), +62; all at 2.58 Å, none at 2.60 Å and all at 2.84 Å (0.8 μB on Mn), +81. With each relaxed and with the full k-points, the best other state lies 27 meV per Mn higher. The list leaves out further states, from +72 up.", "Band gap (LDA): none, so it is a metal. The density of states at the Fermi level, averaged over about 0.1 eV, is 0.84 per eV per atom. Its spin polarisation is 30%, in favour of the majority spin."]}, "run_times": {"this_calculation": ["LDA single point, 15 runs: from 5 s (8 atoms, 144 k-points, spin-polarised) to 13 s (8 atoms, 1,386 k-points, spin-polarised) on 4 vCPUs (AMD EPYC), summing to 2.0 min.", "LDA single point, 11 runs (spin-polarised): from 3 s (16 atoms, 288 k-points, light settings) to 37 s (16 atoms, 720 k-points) on 16 vCPUs, summing to 1.9 min.", "LDA relaxation, 4 runs (spin-polarised): from 7 s (8 atoms, 600 k-points, 8 steps) to 17 s (32 atoms, 160 k-points, 6 steps) on 16 vCPUs (AMD EPYC), summing to 44 s.", "LDA single point, 2 runs (8 atoms, 480 k-points, spin-polarised, light settings): 12 to 30 s each on 4 vCPUs (AMD EPYC).", "LDA single point (8 atoms, 480 k-points, spin-polarised, light settings): 15 s on 16 vCPUs (AMD EPYC).", "LDA single point with band energies (8 atoms, 1,440 k-points, bands at 540 k-points, spin-polarised): 10 s on 16 vCPUs (AMD EPYC).", "Together these used 60 vCPU-minutes."]}}